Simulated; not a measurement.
{"formula": "CaAu2Zn3", "space_group": "P6/mmm", "property": "orbital make-up of the electronic states", "method": {"name": "r²SCAN, with Löwdin's projections of the states", "program": "our DFT code", "known_error": "In our tests on 61 crystals, our DFT code and VASP agreed within 0.05 eV on a centre and 1 point on a share nine times in ten, but another choice of orbitals often changes a share by 10 to 60% of itself, and typically moves a centre by 0.1 eV, or by 0.3 for an early metal's d and 0.7 for a metal's p."}, "notes": ["Our DFT code projects the states on free atoms' orbitals, made orthogonal by Löwdin's method, and our own script averages over energy, so counts and shares are approximate.", "A shell's centre is the mean energy of the middle 80% of its filled states, over all its element's atoms, and its marks are the means around their 10% and 90% points. Its count includes its share of the bonds, so a formally empty shell has one too.", "In our tests against measurement (in arXiv:1505.05245 and arXiv:2007.11150), r²SCAN put the d states of Zn and Cd 1.6 to 3.2 eV too high.", "Energies are from the Fermi level, and states are counted down to −12 eV, or −17 for Zn 3d. A shell may have gaps between its marks, so its centre is a mean and needn't be a level. Weight in a distant band can pull a mark far out, and the centre too.", "Densities of states are of both spins, and are converged to about 5%, except beside narrow peaks and in dips. Those at the Fermi level are averaged over about 0.1 eV, so beside a steep edge they take in its tail.", "The empty d shell of Ca is projected on for the shares, and not for the counts.", "The d shell of Ca is wide enough to take in part of the neighbours' states, so its weight at the Fermi level can be too high.", "These states are calculated without spin–orbit coupling, which would split Au 5d."], "caution": "Some of these results are doubtful; see the notes after them.", "values": {"filled_shells": {"Au 5d": {"electrons_per_atom": 9.8, "centre_eV": -5.17, "lower_mark_eV": -6.9, "upper_mark_eV": -4.2}, "Zn 3d": {"electrons_per_atom": 10.0, "centre_eV": -7.62, "lower_mark_eV": -8.1, "upper_mark_eV": -6.8}}, "states_at_the_fermi_level_per_eV_per_atom": 0.37, "mean_states_per_eV_per_atom_in_ranges_from_the_fermi_level": {"−1.5 to 0 eV": 0.33, "−0.3 to 0 eV": 0.38, "0 to 0.3 eV": 0.35, "0 to 1.5 eV": 0.35}, "shares_at_the_fermi_level_percent": {"Ca 3d": 23, "Au 5d": 6, "Zn 3d": 1, "the rest": 71}, "states_at_the_fermi_level_per_eV_per_atom_of_its_element": {"Ca 3d": 0.5, "Au 5d": 0.064, "Zn 3d": 0.007}}, "structure": {"cell": {"a": 9.604, "c": 4.236}, "sites": [["Ca", "1a", 0, 0, 0], ["Ca", "2d", "1/3", "2/3", 0.5], ["Au", "6l", 0.1906, 0.3812, 0], ["Zn", "3f", 0.5, 0, 0], ["Zn", "6k", 0.2951, 0, 0.5]], "relaxed_in": "r²SCAN", "starting_structure": "a calculated one from the Alexandria database"}, "ground_state": {"method": "r²SCAN", "program": "our DFT code", "energy_above_hull_meV_per_atom": 30, "magnetic_order": "none"}, "notes_on_the_results": {"notes": ["Within 1.5 eV of the Fermi level the density of states, per eV and atom and averaged over about 0.1 eV, is highest (0.40) at −0.40 eV. Within 1.5 eV of the Fermi level it is lowest (0.25) at the lower end of that range.", "The rest of the states lies in shells that aren't named, such as most elements' outer s, or in no orbital, as between the atoms. At the Fermi level it is so large that the named shells are a poor description. Most metals' empty p shells aren't projected on, so their neighbours' counts and shares take in part of that weight.", "The remaining notes are on the crystal's structure and ground state.", "Another structure of this formula, one from Alexandria in space group P6/mmm too but with its atoms arranged differently, lies 24 meV per atom below the crystal."]}, "run_times": {"this_property": ["Our DFT code, r²SCAN single point with density of states, 2 runs (18 atoms, 225 k-points, 1,024-point k-mesh for the density of states): 31 to 43 s each on 16 vCPUs (Intel Xeon).", "Of these, the runs added for the analysis of the shells (methods run: r²SCAN) used 8.3 vCPU-minutes.", "Of these, the runs added for the analysis of the Fermi level (methods run: r²SCAN) used 11 vCPU-minutes.", "A calculation may also rest on runs that weren't added for it."]}}